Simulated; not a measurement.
{"formula": "MgGaAlTe2Se2", "space_group": "C2", "property": "refractive index and optical absorption", "method": {"name": "r²SCAN+rVV10 by independent particles, moved to HSE06's gap, without excitons, local fields, phonons or spin–orbit coupling", "program": "dft", "known_error": "In our tests on 54 crystals with direct gaps over 1.2 eV, it missed the refractive index measured below the gap by 3% on average, while Abbe numbers were about a quarter too high, and absorption near the edge was often only half the measured."}, "notes": ["If p, d or f levels of Te form a band edge, spin–orbit coupling mixes them, which can shrink the spread between polarisations.", "The onsets share the error of HSE06's gap. In our tests on 150 semiconductors to which it gave 1 to 4 eV, HSE06 missed the measured gap by 0.3 eV on average, and was up to about 1 eV too narrow in ionic ones.", "The remaining notes are on the crystal's structure and ground state.", "The gap in r²SCAN+rVV10 is typically 20 to 30% too narrow, by our tests.", "With spin–orbit coupling a gap in r²SCAN+rVV10 is usually too narrow, so it needn't be nearer the real one than the gap without."], "caution": "Some of these results are doubtful; see the notes after them.", "values": {"refractive_index_at_long_wavelengths": 2.53, "electronic_permittivity": 6.42, "refractive_index_at_589_nm": 2.75, "refractive_index_at_589_nm_by_polarisation": {"at 14° from a": 2.71, "along b": 2.75, "at 29° from c": 2.77}, "birefringence_at_long_wavelengths": 0.04, "birefringence_at_589_nm": 0.064, "abbe_number": null, "onset_of_direct_absorption_at_1_per_μm_eV": 2.8, "onset_above_band_gap_eV": 0.35, "onset_of_direct_absorption_at_10_per_μm_eV": 3.13, "direct_absorption_at_589_nm_per_μm": 0, "efficiency_of_an_ideal_solar_cell_0.5_μm_thick_by_direct_absorption_percent": 7.9}, "structure": {"cell": {"a": 8.348, "b": 11.104, "c": 5.912, "beta": 133.16}, "sites": [["Mg", "2a", 0, 0, 0], ["Ga", "2a", 0, 0.4888, 0], ["Al", "2b", 0, 0.7265, 0.5], ["Te", "4c", 0.2255, 0.3485, 0.4847], ["Se", "4c", 0.2275, 0.6212, 0.9876]], "relaxed_in": "r²SCAN+rVV10", "starting_structure": "a calculated one from the Open Quantum Materials Database"}, "ground_state": {"method": "r²SCAN+rVV10", "program": "dft", "energy_above_hull_meV_per_atom": 45, "magnetic_order": "none"}, "notes_on_the_results": {"notes": ["Every transition is moved up by 0.38 eV, which makes the least direct gap 2.50 eV, as in HSE06. The band gap in HSE06 is 2.45 eV, and without phonons nothing is absorbed between the two.", "The transition across r²SCAN+rVV10's least direct gap, at Γ, is allowed: its Kane energy 2|p|²/m is 1.04 eV, as a mean over polarisations.", "Some polarisation reaches 1 per μm at 2.62 eV, and at 2.82 eV all of them do, a spread of 0.20 eV. The first polarisation lies at 11° from a and the last along b, 90° apart.", "Up to 10 eV, the mean ε₂, smoothed by 0.1 eV, has a peak of 12 at 5.7 eV.", "The mean index rises by 0.2182 from 656 to 486 nm, for an Abbe number of 8.0, which doesn't count, since the crystal absorbs at or near those wavelengths.", "Sunlight (AM1.5G) offers 6.8 mA/cm² above the band gap of 2.45 eV, of which a film 500 nm thick on a mirror, with no reflection at its front, absorbs 4.0 by direct transitions. With only the radiative loss of a perfect absorber with that gap, a film's efficiency would be 7.9%.", "Spin–orbit coupling, which is left out, narrows the least direct gap by 0.16 eV, and may move the onsets by as much."]}, "run_times": {"this_property": ["HSE06 single point with band energies (7 atoms, 48 k-points, bands at 3 k-points): 29 s on 16 vCPUs (Intel Xeon).", "r²SCAN+rVV10 single point with independent-particle optics (7 atoms, 90 k-points, 81 bands, k·p interpolation between the k-points): 1.9 min on 4 vCPUs (Intel Xeon).", "r²SCAN+rVV10 single point with independent-particle optics (7 atoms, 90 k-points, 1 k-point for the optics, 14 empty bands): 73 s on 4 vCPUs (Intel Xeon).", "Together these used 20 vCPU-minutes."]}}